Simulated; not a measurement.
{"formula": "Al7S10", "space_group": "R32", "property": "relaxed structure and formation energy", "method": {"name": "r²SCAN", "program": "dft", "known_error": "On compounds other than oxides and halides in our tests, it missed measured formation enthalpies by 0.06 eV per atom and volumes by 1.6% on average. Its competing phases and elements may have used any of our builds. Put on one zero, their energies agreed within 0.13 meV per atom in nine of ten, but about one magnetic run in fifty ended in another state."}, "notes": ["A learned potential took the relaxation's first steps, and DFT finished it. No distortion of lower symmetry was looked for, except any that an order of spins or orbitals brings, so the crystal may be unstable against one.", "The hull is built from a list of measured and predicted phases of these elements, in the same method. Most of those were relaxed by a learned potential and then loosely by DFT, which in a few left the potential's cell as it was.", "A label such as Al1 counts that element's sites, in the structure's order.", "The formation energy is relative to fcc Al and orthorhombic S₈.", "Our list of phases has no other structure of this formula, so none was compared.", "The gap in r²SCAN is typically 20 to 30% too narrow, by our tests."], "structure": {"cell": {"a": 12.859, "c": 16.184}, "sites": [["Al", "6c", 0, 0, 0.0795], ["Al", "18f", 0.0087, 0.5931, 0.7491], ["Al", "18f", 0.0771, 0.8832, 0.273], ["S", "6c", 0, 0, 0.3213], ["S", "9d", 0.4255, 0, 0], ["S", "9e", 0.8112, 0, 0.5], ["S", "18f", 0.0325, 0.5694, 0.387], ["S", "18f", 0.0694, 0.1884, 0.135]], "relaxed_in": "r²SCAN", "before_relaxation": {"source": "a guess, made by putting other elements into another crystal's structure, and relaxing or resizing it with learned potentials", "space_group": "R32", "cell": {"a": 13.014, "c": 16.214}, "sites": [["Al", "6c", 0, 0, 0.0783], ["Al", "18f", 0.0123, 0.5964, 0.7496], ["Al", "18f", 0.0745, 0.8816, 0.2742], ["S", "6c", 0, 0, 0.3219], ["S", "9d", 0.4298, 0, 0], ["S", "9e", 0.8063, 0, 0.5], ["S", "18f", 0.0326, 0.5692, 0.3855], ["S", "18f", 0.0715, 0.1864, 0.1359]]}}, "values": {"formation_energy_eV_per_atom": -1.209, "energy_above_hull_meV_per_atom": 10, "cohesive_energy_eV_per_atom": 4.43, "band_gap_eV": 3.09, "gap_is_direct": false, "least_direct_gap_eV": 3.11, "density_g_per_cm3": 2.19, "volume_Å3_per_atom": 22.72, "magnetic_order": "none", "dimensions_of_bonding": 3, "is_polar": false, "nearest_neighbours_Å": {"Al–S": 2.19}, "neighbours": {"Al1": "3 S at 2.30 Å and 1 Al at 2.57 Å [AlS₃, with angles of 106°]", "Al2 and Al3": "4 S at 2.19 to 2.32 Å [AlS₄ tetrahedron, angles 94 to 120°]", "S1, S4 and S5": "3 Al at 2.27 to 2.32 Å", "S2 and S3": "2 Al at 2.19 to 2.20 Å (97 to 113° apart)"}, "lowest_mixture_of_other_formulas": [{"formula": "Al2S3", "space_group": "I4_1/amd", "share_of_atoms": 0.98, "formation_energy_eV_per_atom": -1.244, "structure_is_from": "the Materials Project"}, {"formula": "Al", "share_of_atoms": 0.02}], "energy_above_that_mixture_meV_per_atom": 10}, "notes_on_the_results": {"notes": ["Through its 3 S, Al1 shares corners with 6 Al (Al–S–Al 111 to 112°). Through its 4 S, Al2 shares an edge with 1 Al, and corners with 5 Al (Al–S–Al 96 to 112°). Through its 4 S, Al3 shares corners with 7 Al (Al–S–Al 96 to 113°).", "The relaxed crystal is itself among the listed phases, one built by analogy with a form of Al₇Te₁₀.", "No moments survive from a start with parallel spins.", "The band gap is indirect, from the zone-boundary point k = (0, 0.5, 1) to a point near k = (0, 0, 0.8). At their nearest, the two edges' k-points lie 0.29 Å⁻¹ apart. The least direct gap lies at a point near k = (0, 0, 0.8). Here k is in the reciprocal axes of the conventional cell."]}, "run_times": {"relaxation_and_ground_state": ["The learned potential PET-MAD, first guess at the structure, which DFT may not use (34 atoms): 15 s on 4 vCPUs (AMD EPYC).", "r²SCAN single point, 2 runs (34 atoms): 12 s (54 k-points) and 14 s (3×3×3 k-mesh, spin-polarised) on 16 vCPUs (AMD EPYC).", "r²SCAN relaxation (34 atoms, 3×3×3 k-mesh, 7 steps): 12 s on 16 vCPUs (AMD EPYC).", "r²SCAN single point with band energies, 3 runs (34 atoms, 3×3×3 k-mesh): from 19 s (bands at 15 k-points) to 25 s (bands at 40 k-points) on 16 vCPUs (AMD EPYC), summing to 65 s.", "Together these used 28 vCPU-minutes."]}}